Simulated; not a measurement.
{"formula": "SrCu2Zn", "space_group": "R3m", "property": "optical response and colour of a metal", "method": {"name": "r²SCAN", "program": "dft", "known_error": "In our tests on 21 metals, its reflectance near 633 nm missed the measured one by 4 percentage points in the median, but by 19 to 28 in copper, TiN and AuAl₂, and in an earlier test by 38 in VN."}, "notes": ["The spectrum is that of independent particles, without local fields or spin–orbit coupling. The free electrons' damping isn't calculated, but taken as 0.1 eV. The transitions between bands are smeared by 0.1 eV, and their lifetimes, which would smooth peaks and dips, are left out.", "A reflectance is a flat surface's at normal incidence, and the colour is that of its mirror reflection in daylight. They and ε are means over polarisations. The film is free-standing and has that mean ε, and the sunlight is AM1.5G. The sphere is far smaller than the wavelength, and a value for a range is a mean over photon energy.", "r²SCAN puts the filled d bands of Cu too high, so any transitions from them begin too low, in a true metal by some tenths of an eV.", "The lowest plasmon is taken as the first energy at which ε₁ rises through zero with an ε₂ under 2, or under 5 if that zero is sharp. The strongest peak of energy loss can lie far higher."], "structure": {"cell": {"a": 4.23, "c": 16.002}, "sites": [["Sr", "3a", 0, 0, 0], ["Cu", "3a", 0, 0, 0.1903], ["Cu", "3a", 0, 0, 0.5046], ["Zn", "3a", 0, 0, 0.8099]], "relaxed_in": "r²SCAN", "starting_structure": "a calculated one from the Alexandria database"}, "values": {"unscreened_plasma_energy_of_free_electrons_eV": 5.9, "least_unscreened_plasma_energy_over_polarisations_eV": 3.4, "polarisation_of_plasmon_and_onset": "across c", "lowest_plasmon_eV": 7.51, "interband_onset_eV": null, "reflectance_percent": {"450 nm": 54, "550 nm": 64, "633 nm": 72, "650 nm": 73}, "permittivity_at_633_nm": {"ε1": -10, "ε2": 5.5}, "interband_ε2": {"0.5 eV": 61, "0.75 eV": 35, "1 eV": 24, "1.25 eV": 16, "1.5 eV": 8.6, "2 eV": 4.9, "3 eV": 4.2, "5 eV": 3.4}, "plasmonic_quality_−ε1/ε2_at_633_nm": 1.8, "colour_CIELAB": {"L*": 84, "a*": 4, "b*": 10, "C*": 10}, "sunlight_absorbed_by_an_opaque_piece_percent": 29, "daylight_through_a_10_nm_film_percent": 54, "width_of_hyperbolic_range_eV": 0.0, "absorption_of_a_small_sphere_in_water_um2_per_um3": {"400 to 700 nm": 33, "700 to 1350 nm": 4.3}, "mean_interband_ε2_from_800_to_2500_nm": 28}, "ground_state": {"method": "r²SCAN", "program": "dft", "energy_above_hull_meV_per_atom": 24, "magnetic_order": "none"}, "notes_on_the_results": {"notes": ["The free electrons' plasma energy is 5.90 eV (6.8 across c and 3.4 along c). The plasmon is given for light polarised across c, where the crystal conducts best. That polarisation's ε₁ first rises through zero at 4.14 eV, but with an ε₂ of 4.0 that is too damped to count as a plasmon. With such a loss a zero counts only if its width is under a fifth of its energy, and this one's width is 3.68 eV. The lowest zero that is sharp, or has little loss, is the plasmon at 7.51 eV. By axis, the lowest plasmons are: 7.51 eV (a zero at 4.14 eV is too damped) across c and none under 8 eV (a zero at 0.82 eV is too damped) along c.", "Up to 8 eV, the mean ε₂ of the transitions between bands has local peaks of 64 at 0.5 eV, 5.7 at 2.6 eV and 5.6 at 4.3 eV. For light polarised across c, the ε₂ of the transitions between bands is already over 1 at 0.3 eV, the lowest energy that is looked at, so no onset is given. A clear window, in which it stays under 1 just above the plasmon, is looked for only where the plasmon lies under 5 eV.", "At 633 nm, by axis, ε is −14 + 4.4i across c and −1.7 + 7.8i along c. Depending on the polarisation, it reflects 87% across c and 43% along c, a contrast of 43 points by the unrounded values.", "Between 0.5 and 5 eV, a small sphere of it in water absorbs with its most prominent peak at 3.71 eV, where its cross-section for each volume is 90 μm² per μm³ and ε is −2.4 + 3.0i for the polarisation that absorbs most. By 5 eV that cross-section has risen further, to 111. The sphere's plasmon needs ε₁ near −3.5 and a small ε₂.", "From 2.86 eV to 4.13 eV, ε₁ is negative for one polarisation and positive for another, and that is the widest of several such stretches. But to count as hyperbolic it has to be larger in size than ε₂ in both, and no such range is 0.05 eV wide. Within that stretch it comes nearest at 3.32 eV, where ε is −3.4 + 3.5i across c and 3.0 + 5.0i along c.", "The remaining notes are on the crystal's structure and ground state.", "The crystal lies 24 meV per atom above another structure of this formula, one from OQMD in space group R-3m."]}, "run_times": {"this_property": ["r²SCAN single point with independent-particle optics (4 atoms, 700 k-points, 175-point k-mesh for the optics, 61 bands, k·p interpolation between the k-points): 58 s on 4 vCPUs (Intel Xeon)."]}}